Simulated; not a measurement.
{"formula": "Sc4SnTe4", "space_group": "C2/m", "property": "relaxed structure and formation energy", "method": {"name": "r²SCAN+rVV10", "program": "dft"}, "notes": ["A learned potential took the relaxation's first steps, and DFT finished it. No distortion of lower symmetry was looked for, except any that an order of spins or orbitals brings, so the crystal may be unstable against one.", "The values with spin–orbit coupling rest on a further run, with no atom moved. All the others leave it out.", "The hull is built from a list of measured and predicted phases of these elements, in the same method. Most of those were relaxed by a learned potential and then loosely by DFT, which in a few left the potential's cell as it was.", "In our tests the cohesive energies of 22 transition metals missed by 0.4 eV per atom on average, and a compound carries its elements' errors in proportion.", "The states at the Fermi level are averaged over about 0.1 eV.", "A label such as Sc1 counts that element's sites, in the structure's order.", "The formation energy is relative to hcp Sc (ferromagnetic in r²SCAN+rVV10, unlike the real metal; the moments lower that metal by about 40 meV per Sc atom), grey Sn and trigonal Te.", "Our list of phases has no other structure of this formula, so none was compared."], "values": {"formation_energy_eV_per_atom": -1.272, "energy_above_hull_meV_per_atom": 24, "cohesive_energy_eV_per_atom": 4.64, "band_gap_eV": 0.0, "states_at_fermi_level_per_eV_per_atom": 0.13, "unenhanced_sommerfeld_coefficient_mJ_per_K2_per_mol_of_atoms": 0.31, "density_g_per_cm3": 5.37, "volume_Å3_per_atom": 27.81, "magnetic_order": "none", "formation_energy_with_spin_orbit_eV_per_atom": -1.267, "band_gap_with_spin_orbit_eV": 0.0, "states_at_fermi_level_with_spin_orbit_per_eV_per_atom": 0.15, "dimensions_of_bonding": 3, "is_polar": false, "nearest_neighbours_Å": {"Sc–Sn": 2.89, "Sc–Te": 2.9}, "neighbours": {"Sc1": "5 Te (2 at 2.90, 1 at 2.91 and 2 at 2.97 Å) and 1 Sn at 2.91 Å", "Sc2": "2 Sn at 2.89 Å and 4 Te (1 at 2.91, 1 at 2.95 and 2 at 2.96 Å)", "Sn": "6 Sc (4 at 2.89 and 2 at 2.91 Å) [octahedron]", "Te1": "5 Sc (1 at 2.95, 2 at 2.96 and 2 at 2.97 Å)", "Te2": "4 Sc (2 at 2.90 and 2 at 2.91 Å)"}, "lowest_mixture_of_other_formulas": [{"formula": "Sc3Te4", "space_group": "Pbam", "share_of_atoms": 0.778, "formation_energy_eV_per_atom": -1.455, "structure_is_by_analogy": true}, {"formula": "ScSn", "space_group": "I4_1/amd", "share_of_atoms": 0.222, "formation_energy_eV_per_atom": -0.739, "structure_is_by_analogy": true}], "energy_above_that_mixture_meV_per_atom": 24}, "structure": {"cell": {"a": 13.819, "b": 4.119, "c": 10.163, "beta": 120.09}, "sites": [["Sc", "4i", 0.1973, 0, 0.3013], ["Sc", "4i", 0.4034, 0, 0.0989], ["Sn", "2a", 0, 0, 0], ["Te", "4i", 0.1978, 0, 0.7984], ["Te", "4i", 0.3989, 0, 0.5986]], "relaxed_in": "r²SCAN+rVV10", "before_relaxation": {"source": "a calculated one from the Alexandria database", "space_group": "C2/m", "cell": {"a": 13.925, "b": 4.115, "c": 10.246, "beta": 120.36}, "sites": [["Sc", "4i", 0.1982, 0, 0.3025], ["Sc", "4i", 0.4019, 0, 0.0985], ["Sn", "2a", 0, 0, 0], ["Te", "4i", 0.197, 0, 0.7972], ["Te", "4i", 0.3993, 0, 0.5993]]}}, "notes_on_the_results": {"notes": ["Through its 5 Te, Sc1 shares edges with 5 Sc, and corners with 7 Sc (Sc–Te–Sc 88 to 179°). Through its 4 Te, Sc2 shares edges with 3 Sc, and corners with 9 Sc (Sc–Te–Sc 88 to 179°). That count leaves out Sn.", "The relaxed crystal is itself among the listed phases, one from Alexandria.", "No lower state came from starting with parallel spins.", "It has no gap, as the valence and conduction bands overlap, by at least 0.68 eV.", "With spin–orbit coupling it has no gap, as the valence and conduction bands overlap by at least 0.82 eV. Without it there is none, as they overlap by at least 0.68 eV. The two overlaps come from different k-points, so a change in them needn't all be the coupling's."], "on_the_method": {"known_error": "On compounds with a large volume per atom in our tests, it missed measured formation enthalpies by 0.06 eV per atom and volumes by 1.7% on average. Its competing phases and elements may have used any of our builds. Put on one zero, their energies agreed within 0.13 meV per atom in nine of ten, but about one magnetic run in fifty ended in another state."}}, "run_times": {"relaxation_and_ground_state": ["The learned potential PET-MAD, first guess at the structure, which DFT may not use (9 atoms): 16 s on 4 vCPUs (AMD EPYC).", "r²SCAN+rVV10 single point, 2 runs (9 atoms): 13 s (144 k-points, light settings) and 18 s (48 k-points, spin-polarised) on 4 vCPUs (AMD EPYC).", "r²SCAN+rVV10 single point, 3 runs (9 atoms): from 11 s (144 k-points, spin-polarised, light settings) to 13 s (400 k-points) on 16 vCPUs (AMD EPYC), summing to 36 s.", "r²SCAN+rVV10 relaxation (9 atoms, 144 k-points, 5 steps): 18 s on 16 vCPUs (AMD EPYC).", "r²SCAN+rVV10 single point with band energies, 2 runs (9 atoms, 200 k-points): 8 s (bands at 12 k-points) and 14 s (bands at 239 k-points) on 16 vCPUs (AMD EPYC).", "r²SCAN+rVV10 single point with density of states (9 atoms, 108 k-points, 864-point k-mesh for the density of states): 11 s on 16 vCPUs (AMD EPYC).", "r²SCAN+rVV10+SOC single point with density of states (9 atoms, 108 k-points, 864-point k-mesh for the density of states): 48 s on 16 vCPUs (AMD EPYC).", "r²SCAN+rVV10+SOC single point with band energies (9 atoms, 108 k-points, bands at 11 k-points): 14 s on 16 vCPUs (AMD EPYC).", "Together these used 43 vCPU-minutes."]}}